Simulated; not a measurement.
{"material": "amorphous SiO₂/largely crystalline HfO₂ with an oxide layer of 50% Ca and 50% Sr", "family": "dipole layers between amorphous silica and largely crystalline hafnia", "design": {"dopant": "Sr", "codopant": "Ca", "share": 50}, "added_cations_1e14_per_cm2": {"Ca": 3.63, "Sr": 3.63}, "method": "Learned potentials made this structure. NEP89 quenched the two films, and PET-MAD relaxed them, and then, with every mass set to 25 u, melted the middle of the stack at 5000 K, held it at 3200 K for 4.5 ps, cooled it to 1400 K in 9 ps and then to 100 K, and relaxed it. r²SCAN at 500 eV (PAW, Γ point, dipole correction) then relaxed it for up to 12 steps, towards 0.12 eV/Å. Atoms tagged 0 stayed where the potentials put them, and those tagged 2 moved as one body. The undoped stacks' and crystalline oxides' values were calculated beforehand in the DFT code, with the same PAW files. A threshold shift is the vacuum step of a blank, which is the same stack with a layer of HfO₂, less this stack's.", "check_against_measurements": "This method missed its check: for six elements, differences between mean shifts were 0.32 V off, where 0.25 was allowed and predicting no change gives 0.44. That supports a large change's direction, and not its size. The other quantities are unchecked. No measured shift was compared for Ca. Measured with Sr alone, in other stacks: the most negative of five caps of unknown dose (Kirsch et al., Applied Physics Letters, 2008), whose shifts were 0.25 to 0.6 V in size (Sivasubramani et al., VLSI Symposium 2007).", "limits": "There is no silicon channel, gate metal or fixed charge, and the layer was put at the interface by hand. The potentials have no explicit long-range electrostatics. PET-MAD's energies favour large dipoles more than r²SCAN's do, so it probably exaggerates differences between layers. The slab's free faces can set its gap. The melt's height is fixed by an assumed volume for each oxide, which the added thickness mostly repeats.", "note": "This is one small glass. Its step scatters from glass to glass by 0.6 to 1.2 V, depending on the layer, so only the mean of many is a prediction. A state's shares are as the DFT code divides it among the atoms, and another division would give other shares.", "zero_of_the_shifts": "The blank only adds HfO₂ to HfO₂, which should shift nothing, yet its vacuum step lies 0.26 ± 0.05 V from that of the stack with no layer, for an unknown cause. So the zero of these shifts is unsure by about that much, and those from the blank were mostly more negative than the measured ones.", "threshold_shift_of_all_cells_V": {"mean": -1.178, "standard_error": 0.075, "cells": 127, "mean_from_the_stack_with_no_layer": -0.917}, "r2SCAN": {"vacuum_step_hafnia_less_silica_eV": -0.536, "slab_gap_eV": 3.753, "highest_filled_state_shares": {"O": 0.95, "Si": 0.0, "Hf": 0.04, "Sr": 0.0, "Ca": 0.0}, "lowest_empty_state_shares": {"O": 0.41, "Si": 0.0, "Hf": 0.56, "Sr": 0.0, "Ca": 0.02}, "threshold_shift_V": -1.408, "largest_force_left_eV_per_angstrom": 0.094, "dopants": {"Ca": {"effective_coordination_number": 4.92, "oxygen_bond_angstrom": 2.352, "share_of_its_oxygens_on_Si": 0.37, "share_of_its_oxygens_on_Hf": 0.68}, "Sr": {"effective_coordination_number": 5.28, "oxygen_bond_angstrom": 2.498, "share_of_its_oxygens_on_Si": 0.64, "share_of_its_oxygens_on_Hf": 0.59}}, "Si_O_Si_bridges": 41, "oxygens_on_one_Si": 14, "O_O_bonds": 0}, "structure_from_the_learned_potentials": {"cell_angstrom": [10.5, 10.5, 29.0], "elements": "O O O O O Si Si O Si Si Si Si O O O O O O Si O O O Si O Si Si O Si Si O O O O O O Si O O O O Si O O O O Si Si Si O O O Si Si Si O O O O O O O Si O O O Si O O Si Si O O Hf Hf O Hf Hf O Hf O O O O O Hf O O O O Hf O O Hf Hf Hf Hf Hf O Hf O O Hf Hf O O O O O O O O Hf O O Hf O Hf O O O O O Hf O O Hf O O O O O Hf O O O O Hf O Hf O O O Hf O O Sr O Sr O O Sr O O O O Ca Ca Ca Sr Ca", "tags": "1110001010101101001111000100110001011100111010110101001111011100011100002121211222111211111221211111222121112222222222212111111221222111211212221111111111111111", "positions_angstrom": [[7.303, 0.765, 9.919], [0.993, 8.008, 9.52], [9.266, 9.804, 10.721], [3.056, 2.138, 5.464], [9.836, 2.84, 7.757], [6.588, 8.017, 8.714], [9.456, 9.132, 12.174], [6.633, 6.939, 7.51], [2.579, 8.258, 9.479], [5.746, 5.693, 7.022], [4.743, 3.23, 11.584], [9.728, 3.36, 6.202], [2.181, 0.318, 16.204], [2.975, 2.415, 14.674], [7.892, 8.933, 8.559], [1.28, 1.727, 12.489], [4.562, 0.267, 6.631], [6.863, 2.815, 7.697], [7.976, 6.774, 11.086], [1.701, 3.519, 10.567], [5.97, 3.477, 12.597], [6.667, 7.397, 10.222], [1.737, 2.535, 6.298], [1.404, 1.349, 7.374], [3.181, 6.99, 6.877], [0.375, 6.568, 9.949], [0.522, 5.616, 8.706], [4.098, 9.515, 7.498], [7.446, 9.883, 14.182], [5.487, 3.97, 15.475], [2.936, 9.624, 8.65], [5.341, 8.984, 8.387], [10.031, 4.957, 6.328], [9.752, 3.136, 11.614], [1.696, 6.51, 6.476], [0.62, 2.437, 11.168], [3.0, 8.563, 11.077], [2.378, 7.188, 13.322], [3.284, 7.019, 8.512], [5.412, 4.876, 8.383], [1.706, 2.675, 13.764], [0.488, 1.464, 9.886], [7.575, 5.396, 11.744], [1.871, 3.975, 7.066], [3.825, 4.632, 11.534], [6.883, 3.196, 6.102], [2.131, 8.594, 12.549], [2.183, 4.671, 11.577], [3.531, 8.483, 6.375], [1.709, 4.222, 13.071], [0.426, 2.668, 5.342], [1.682, 6.909, 14.825], [5.512, 3.273, 8.497], [0.095, 1.511, 8.329], [9.297, 6.645, 10.156], [8.45, 7.837, 12.216], [1.346, 6.013, 11.145], [0.55, 8.801, 12.277], [6.562, 4.777, 5.973], [2.707, 9.746, 13.575], [6.39, 10.462, 13.118], [8.44, 10.27, 9.374], [9.449, 0.382, 8.232], [4.343, 6.039, 6.297], [8.344, 2.953, 5.494], [2.816, 9.682, 15.263], [5.502, 2.992, 10.077], [4.427, 9.743, 15.606], [0.892, 5.282, 7.168], [4.426, 1.811, 6.255], [4.299, 2.592, 7.678], [5.72, 2.302, 5.407], [7.389, 1.722, 23.228], [7.513, 5.709, 19.524], [2.136, 0.579, 23.647], [0.334, 8.188, 19.564], [3.889, 1.729, 23.228], [7.407, 2.988, 17.939], [8.423, 1.421, 16.929], [2.134, 5.832, 23.655], [0.386, 2.982, 21.649], [9.136, 8.272, 23.597], [4.966, 1.81, 19.29], [2.217, 1.857, 18.788], [3.579, 3.292, 19.185], [5.641, 0.578, 23.651], [5.682, 9.675, 20.074], [0.095, 6.923, 17.984], [1.903, 6.842, 19.765], [6.783, 2.219, 19.661], [7.661, 0.617, 18.733], [0.384, 5.507, 21.841], [3.884, 6.982, 23.225], [1.576, 2.276, 16.674], [9.137, 9.64, 22.119], [3.979, 4.995, 16.406], [7.418, 8.952, 19.458], [10.308, 1.325, 17.413], [7.279, 4.327, 16.253], [0.782, 3.99, 17.557], [9.134, 5.83, 23.658], [0.386, 1.725, 23.228], [5.638, 9.643, 22.122], [6.004, 7.002, 19.743], [5.636, 5.834, 23.655], [0.548, 2.739, 14.896], [4.24, 8.137, 17.957], [3.979, 5.336, 18.416], [7.389, 0.257, 21.83], [5.636, 3.02, 23.602], [9.137, 3.017, 23.611], [2.136, 9.646, 22.119], [2.133, 8.273, 23.591], [0.386, 8.233, 21.638], [7.387, 6.979, 23.227], [0.386, 0.26, 21.833], [9.136, 4.389, 22.136], [7.396, 2.98, 21.649], [5.633, 8.275, 23.597], [8.967, 9.926, 13.503], [3.887, 8.234, 21.639], [9.355, 9.686, 20.001], [0.519, 5.186, 19.015], [3.474, 3.167, 17.141], [5.205, 6.5, 15.753], [5.643, 8.292, 16.35], [9.244, 4.528, 19.953], [7.391, 8.229, 21.641], [3.885, 5.506, 21.842], [2.126, 8.259, 15.659], [3.89, 0.26, 21.835], [5.636, 4.394, 22.133], [2.138, 3.02, 23.603], [8.772, 7.26, 19.745], [7.896, 5.563, 14.874], [1.735, 9.64, 19.875], [0.385, 6.981, 23.225], [2.439, 5.626, 15.444], [3.984, 7.046, 19.535], [9.135, 0.574, 23.649], [7.236, 8.537, 17.529], [7.388, 5.506, 21.841], [2.134, 4.393, 22.131], [3.888, 2.982, 21.646], [7.026, 8.414, 14.774], [3.672, 10.418, 18.605], [5.945, 4.192, 20.005], [9.714, 4.532, 13.799], [8.411, 2.904, 15.558], [0.114, 6.683, 14.746], [5.243, 10.436, 11.066], [4.078, 1.837, 11.919], [2.055, 4.273, 20.068], [7.745, 5.72, 17.593], [7.472, 0.325, 15.534], [6.121, 5.62, 13.57], [7.688, 3.013, 11.023], [0.339, 1.166, 19.683], [5.199, 1.704, 14.387], [8.942, 7.204, 16.203]]}, "structure_after_r2SCAN": {"cell_angstrom": [10.5, 10.5, 29.0], "elements": "O O O O O Si Si O Si Si Si Si O O O O O O Si O O O Si O Si Si O Si Si O O O O O O Si O O O O Si O O O O Si Si Si O O O Si Si Si O O O O O O O Si O O O Si O O Si Si O O Hf Hf O Hf Hf O Hf O O O O O Hf O O O O Hf O O Hf Hf Hf Hf Hf O Hf O O Hf Hf O O O O O O O O Hf O O Hf O Hf O O O O O Hf O O Hf O O O O O Hf O O O O Hf O Hf O O O Hf O O Sr O Sr O O Sr O O O O Ca Ca Ca Sr Ca", "tags": "1110001010101101001111000100110001011100111010110101001111011100011100002121211222111211111221211111222121112222222222212111111221222111211212221111111111111111", "positions_angstrom": [[7.273, 0.761, 9.88], [0.968, 8.027, 9.457], [9.24, 9.806, 10.706], [3.056, 2.138, 5.464], [9.836, 2.84, 7.757], [6.588, 8.017, 8.714], [9.424, 9.092, 12.138], [6.633, 6.939, 7.51], [2.557, 8.248, 9.452], [5.746, 5.693, 7.022], [4.698, 3.224, 11.55], [9.728, 3.36, 6.202], [2.11, 0.291, 16.067], [2.939, 2.421, 14.562], [7.892, 8.933, 8.559], [1.253, 1.724, 12.407], [4.562, 0.267, 6.631], [6.863, 2.815, 7.697], [7.956, 6.732, 11.045], [1.686, 3.54, 10.484], [5.916, 3.445, 12.571], [6.645, 7.378, 10.206], [1.737, 2.535, 6.298], [1.404, 1.349, 7.374], [3.181, 6.99, 6.877], [0.352, 6.595, 9.918], [0.522, 5.616, 8.706], [4.098, 9.515, 7.498], [7.351, 9.819, 14.043], [5.413, 3.926, 15.361], [2.936, 9.624, 8.65], [5.341, 8.984, 8.387], [10.031, 4.957, 6.328], [9.738, 3.149, 11.497], [1.696, 6.51, 6.476], [0.617, 2.452, 11.098], [2.978, 8.518, 11.039], [2.356, 7.15, 13.267], [3.284, 7.019, 8.512], [5.412, 4.876, 8.383], [1.661, 2.675, 13.674], [0.523, 1.43, 9.862], [7.558, 5.341, 11.67], [1.871, 3.975, 7.066], [3.805, 4.64, 11.482], [6.883, 3.196, 6.102], [2.091, 8.545, 12.489], [2.161, 4.684, 11.508], [3.531, 8.483, 6.375], [1.666, 4.219, 12.982], [0.426, 2.668, 5.342], [1.595, 6.882, 14.743], [5.512, 3.273, 8.497], [0.095, 1.511, 8.329], [9.274, 6.652, 10.107], [8.429, 7.793, 12.171], [1.334, 6.038, 11.1], [0.512, 8.741, 12.21], [6.562, 4.777, 5.973], [2.654, 9.726, 13.472], [6.352, 10.454, 12.955], [8.428, 10.273, 9.361], [9.449, 0.382, 8.232], [4.343, 6.039, 6.297], [8.344, 2.953, 5.494], [2.742, 9.651, 15.147], [5.49, 2.972, 10.066], [4.353, 9.726, 15.478], [0.892, 5.282, 7.168], [4.426, 1.811, 6.255], [4.299, 2.592, 7.678], [5.72, 2.302, 5.407], [7.305, 1.609, 23.011], [7.424, 5.623, 19.34], [2.052, 0.465, 23.431], [0.263, 8.106, 19.346], [3.804, 1.616, 23.011], [7.37, 2.889, 17.745], [8.362, 1.341, 16.744], [2.049, 5.719, 23.439], [0.301, 2.869, 21.432], [9.052, 8.158, 23.38], [4.916, 1.718, 19.05], [2.157, 1.793, 18.623], [3.546, 3.236, 19.028], [5.556, 0.465, 23.434], [5.591, 9.567, 19.853], [0.021, 6.834, 17.775], [1.818, 6.747, 19.568], [6.722, 2.11, 19.453], [7.583, 0.507, 18.519], [0.299, 5.394, 21.624], [3.799, 6.869, 23.009], [1.508, 2.235, 16.551], [9.052, 9.526, 21.902], [3.888, 4.952, 16.267], [7.342, 8.862, 19.248], [10.238, 1.246, 17.238], [7.224, 4.218, 16.075], [0.664, 3.922, 17.403], [9.049, 5.717, 23.442], [0.301, 1.612, 23.012], [5.553, 9.53, 21.906], [5.908, 6.9, 19.56], [5.551, 5.721, 23.438], [0.486, 2.724, 14.777], [4.154, 8.058, 17.765], [3.926, 5.272, 18.257], [7.304, 0.144, 21.614], [5.551, 2.907, 23.386], [9.053, 2.904, 23.394], [2.051, 9.532, 21.902], [2.048, 8.16, 23.374], [0.301, 8.12, 21.422], [7.302, 6.866, 23.011], [0.301, 0.147, 21.616], [9.051, 4.276, 21.919], [7.311, 2.866, 21.433], [5.548, 8.161, 23.38], [8.912, 9.878, 13.46], [3.802, 8.121, 21.422], [9.281, 9.598, 19.788], [0.425, 5.114, 18.854], [3.395, 3.124, 16.989], [5.046, 6.471, 15.509], [5.532, 8.223, 16.168], [9.138, 4.423, 19.756], [7.306, 8.116, 21.424], [3.801, 5.393, 21.626], [2.037, 8.242, 15.558], [3.805, 0.147, 21.618], [5.552, 4.281, 21.916], [2.054, 2.906, 23.386], [8.686, 7.173, 19.515], [7.823, 5.509, 14.735], [1.669, 9.548, 19.669], [0.3, 6.868, 23.008], [2.293, 5.586, 15.391], [3.903, 6.997, 19.369], [9.05, 0.46, 23.432], [7.14, 8.415, 17.33], [7.304, 5.393, 21.625], [2.049, 4.279, 21.915], [3.804, 2.869, 21.429], [6.886, 8.341, 14.558], [3.594, 10.349, 18.413], [5.853, 4.074, 19.787], [9.665, 4.529, 13.672], [8.32, 2.79, 15.327], [0.028, 6.695, 14.589], [5.139, 10.452, 10.96], [4.003, 1.841, 11.845], [1.982, 4.187, 19.86], [7.64, 5.619, 17.411], [7.331, 0.223, 15.415], [6.043, 5.633, 13.469], [7.641, 2.887, 11.091], [0.273, 1.079, 19.496], [5.146, 1.649, 14.322], [8.842, 7.13, 16.078]]}, "run_times": ["melt and quench of 2 cells with the learned potential PET-MAD, 64 runs (160 atoms): 1,929 to 5,325 s each on 4 vCPUs (AMD EPYC, Intel Xeon).", "r²SCAN relaxation, 127 runs (160 atoms): 106 to 887 s each on 16 vCPUs (AMD EPYC, Intel Xeon).", "HSE06 single point, 4 runs (160 atoms): 398 to 723 s each on 16 vCPUs (AMD EPYC, Intel Xeon)."]}